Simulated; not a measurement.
{"formula": "La3PSe2", "space_group": "Immm", "property": "relaxed structure and formation energy", "method": {"name": "r²SCAN+rVV10", "program": "dft", "known_error": "On compounds with a large volume per atom in our tests, it missed measured formation enthalpies by 0.06 eV per atom and volumes by 1.7% on average. Its competing phases and elements may have used one too. Put on one zero, their energies agreed within 0.13 meV per atom in nine of ten, but about one magnetic run in fifty ended in another state."}, "notes": ["A learned potential took the relaxation's first steps, and DFT finished it. No distortion of lower symmetry was looked for, except any that an order of spins or orbitals brings, so the crystal may be unstable against one.", "The hull is built from a list of measured and predicted phases of these elements, in the same method. Most of those were relaxed by a learned potential and then loosely by DFT, which in a few left the potential's cell as it was.", "The states at the Fermi level are averaged over about 0.1 eV.", "A label such as La1 counts that element's sites, in the structure's order.", "The formation energy is relative to double hcp La, black P (measured enthalpies usually start from red P or else from white P, which lies higher) and trigonal Se."], "structure": {"cell": {"a": 4.274, "b": 6.059, "c": 12.949}, "sites": [["La", "2a", 0, 0, 0], ["La", "4i", 0, 0, 0.3435], ["P", "2d", 0.5, 0, 0.5], ["Se", "4j", 0.5, 0, 0.1691]], "relaxed_in": "r²SCAN+rVV10", "before_relaxation": {"source": "a calculated one from the Alexandria database", "space_group": "Immm", "cell": {"a": 4.279, "b": 6.067, "c": 13.005}, "sites": [["La", "2a", 0, 0, 0], ["La", "4i", 0, 0, 0.3434], ["P", "2d", 0.5, 0, 0.5], ["Se", "4j", 0.5, 0, 0.1689]]}}, "values": {"formation_energy_eV_per_atom": -2.182, "energy_above_hull_meV_per_atom": 2, "cohesive_energy_eV_per_atom": 5.79, "band_gap_eV": 0.0, "states_at_fermi_level_per_eV_per_atom": 0.43, "unenhanced_sommerfeld_coefficient_mJ_per_K2_per_mol_of_atoms": 1.01, "density_g_per_cm3": 6.0, "volume_Å3_per_atom": 27.94, "magnetic_order": "none", "dimensions_of_bonding": 3, "is_polar": false, "nearest_neighbours_Å": {"La–P": 2.95, "La–Se": 3.03}, "neighbours": {"La1": "2 P at 3.03 Å and 4 Se at 3.06 Å [LaP₂Se₄ octahedron]", "La2": "2 P at 2.95 Å and 4 Se (2 at 3.03 and 2 at 3.11 Å) [LaP₂Se₄ octahedron, angles 87 to 93°]", "P": "6 La (4 at 2.95 and 2 at 3.03 Å)", "Se": "6 La (2 at 3.03, 2 at 3.06 and 2 at 3.11 Å)"}, "lowest_mixture_of_other_formulas": [{"formula": "La8P3Se5", "space_group": "R-3m", "share_of_atoms": 0.8, "formation_energy_eV_per_atom": -2.171, "structure_is_by_analogy": true}, {"formula": "La6PSe5", "space_group": "C2/m", "share_of_atoms": 0.2, "formation_energy_eV_per_atom": -2.236, "structure_is_from": "Alexandria"}], "energy_above_that_mixture_meV_per_atom": 2}, "notes_on_the_results": {"notes": ["Through its 2 P and 4 Se, each La shares edges with 12 La, and corners with 6 La (La–P/Se–La 174 to 180°).", "Another structure of this formula, one built by analogy with a form of La₃PTe₂, in space group C2/m, lies 4 meV per atom below the crystal, which counts as a tie, and has nearly the same volume.", "The relaxed crystal is itself among the listed phases, one from Alexandria.", "No lower state came from starting with parallel spins."]}, "run_times": {"relaxation_and_ground_state": ["The learned potential PET-MAD, first guess at the structure, which DFT may not use (6 atoms): 15 s on 4 vCPUs (AMD EPYC).", "r²SCAN+rVV10 single point, 5 runs (6 atoms): from 9 s (192 k-points, light settings) to 26 s (540 k-points) on 4 vCPUs (AMD EPYC), summing to 75 s.", "r²SCAN+rVV10 relaxation (6 atoms, 240 k-points, 4 steps): 8 s on 16 vCPUs (AMD EPYC).", "r²SCAN+rVV10 single point with band energies (6 atoms, 243 k-points, bands at 220 k-points): 12 s on 16 vCPUs (AMD EPYC).", "Together these used 11 vCPU-minutes."]}}